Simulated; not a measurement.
{"formula": "Cs2RbAlSb2", "space_group": "Ibam", "property": "band gap under pressure", "method": {"name": "r²SCAN+rVV10, from cells of slightly less and more volume with the shape and atoms relaxed, at 0 K", "program": "dft", "known_error": "In our tests of r²SCAN on nine mostly stiff crystals without moments, the gap's dE/d ln V was on average 1.0 eV from the measured one and its dE/dP 7 meV per GPa, though a soft crystal's error per GPa can be many times that."}, "notes": ["The slopes leave out spin–orbit coupling, which can change them.", "The remaining notes are on the crystal's structure and ground state.", "Without spin–orbit coupling, a narrow gap in r²SCAN+rVV10 of a compound of Sb, Te, Hg or Tl can be too wide as well as too narrow."], "values": {"gap_slope_with_pressure_meV_per_GPa": 246, "gap_slope_with_log_volume_eV": -3.35, "least_direct_gap_slope_with_log_volume_eV": -3.36, "hydrostatic_bulk_modulus_GPa": 13.6}, "structure": {"cell": {"a": 8.423, "b": 16.304, "c": 7.32}, "sites": [["Cs", "8j", 0.2347, 0.3275, 0], ["Rb", "4a", 0, 0, 0.25], ["Al", "4b", 0.5, 0, 0.25], ["Sb", "8j", 0.1758, 0.5886, 0]], "relaxed_in": "r²SCAN+rVV10", "starting_structure": "a calculated one from the Open Quantum Materials Database"}, "ground_state": {"method": "r²SCAN+rVV10", "program": "dft", "energy_above_hull_meV_per_atom": 0, "band_gap_eV": 1.06, "band_gap_with_spin_orbit_eV": 1.05, "magnetic_order": "none"}, "notes_on_the_results": {"notes": ["With 2% less and more volume (steps of 0.02 in ln V), and the shape and atoms relaxed, the pressure changes by +0.29 and −0.25 GPa, which is a bulk modulus of 13.6 GPa. Each 1% of volume changes a by 0.56%, b by 0.24% and c by 0.21%.", "The r²SCAN+rVV10 gap changes by +68 meV when squeezed and by −66 meV when stretched, so dE/d ln V is −3.35 eV and dE/dP is 246.5 meV per GPa.", "The least direct gap changes by +68 meV when squeezed and by −66 meV when stretched, so its dE/d ln V is −3.36 eV and its dE/dP is 247.3 meV per GPa."]}, "run_times": {"this_property": ["r²SCAN+rVV10 relaxation in a fixed cell, 6 runs (12 atoms, 75 k-points): from 5 s (1 step) to 17 s (5 steps) on 16 vCPUs, summing to 79 s.", "r²SCAN+rVV10 single point with band energies, 3 runs (12 atoms, bands at 25 k-points): from 4 s (16 k-points) to 9 s (24 k-points) on 16 vCPUs, summing to 19 s.", "Together these used 26 vCPU-minutes."]}}